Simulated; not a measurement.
{"title": "First ligand exchange, on β-Si₃N₄(0001) with 6.0 NH₂ and 6.0 NH per nm²: AlMe₂Cl monomer binds at N–H and loses Cl as HCl", "sort": "first ligand exchange", "process": "Steps of this sort occur in a precursor's half-cycle of atomic layer deposition. These molecules and this surface are one of many combinations that were calculated for comparison, and need not be a working process.", "equation": "N–H* + AlMe₂Cl → N–AlMe₂* + HCl", "notation": "A star marks what is bound to the surface. Me is methyl. AlMe₂Cl arrives as a monomer. Such compounds can form dimers or chains, and the energies leave out what it takes to part those.", "surface": "β-Si₃N₄(0001) with 6.0 NH₂ and 6.0 NH per nm²", "molecules": ["AlMe₂Cl, chlorodimethylaluminium (DMAC)", "HCl, hydrogen chloride"], "series": [{"series": "on several surfaces: AlMe₂Cl monomer binds at X–H and loses Cl as HCl", "what_changes": "the surface", "here": "β-Si₃N₄(0001) with 6.0 NH₂ and 6.0 NH per nm²"}, {"series": "on β-Si₃N₄(0001) with 6.0 NH₂ and 6.0 NH per nm²: AlMe₂L binds at N–H and loses L as HL", "what_changes": "the ligand L", "here": "Cl (monomer)"}, {"series": "on β-Si₃N₄(0001) with 6.0 NH₂ and 6.0 NH per nm²: a precursor of Al binds at N–H and loses Cl as HCl", "what_changes": "the rest of the precursor", "here": "AlMe₂Cl monomer"}, {"series": "on β-Si₃N₄(0001) with 6.0 NH₂ and 6.0 NH per nm²: AlMe₂Cl monomer binds at N–H and loses L as HL", "what_changes": "which ligand L reacts", "here": "Cl"}], "method": {"slab": "The slab was cut from the bulk crystal, with five atomic planes. Its lowest layers are held at the bulk's places, and their cut bonds are capped with H. Its top was annealed with the learned potential PET-MAD-S 1.6, and r²SCAN+rVV10 then chose among several forms. The cell has r²SCAN+rVV10's own lattice constants. The crystal's own narrow channels run straight through the slab, to its held back. For this record DFT relaxed all but the 60 held atoms of the slab's 159 (Si₄₅N₆₉H₄₅), in a periodic cell of 13.16 by 13.16 Å at 120° (1.50 nm²) that is 25 Å high. Any DFT that went into making the slab beforehand, as for its lattice constants, was done in our DFT code, another plane-wave PAW code.", "dft": "Plane-wave PAW DFT in VASP 6.6.1, with a cutoff of 500 eV, the Γ point alone, Gaussian smearing of 0.01 eV and a dipole correction. Each gas is one molecule in a box, at the same cutoff. The PAW datasets are VASP's Al, C_GW_new, Cl_h, H_GW, N_GW_new and Si, whose projectors are applied in real space on slabs. Structures were converged on r²SCAN+rVV10's own forces, to 0.03 eV/Å unless a doubt says otherwise, by our optimiser, in which a learned potential only chooses the next point. Each energy is then a single point from a fresh start, with its total moment held at a whole number. Where a closed shell on a slab had orbitals that polarise easily, or a narrow gap, a start with opposed moments was tried too, and a triplet if that won, if the gap was narrow or, in r²SCAN+rVV10, if one atom had filled and empty levels close together. A molecule with a small gap was tried at other total moments. Other methods began from r²SCAN+rVV10's moments, and on a slab kept an open shell's total. The lowest state is given, and that search can miss a lower one. The values in HSE06-D3(BJ), rev-vdW-DF2 and RPBE are such single points on r²SCAN+rVV10's structures, and not those methods' own minima or saddles. RPBE has no dispersion term, so can put a state that dispersion binds, as it does a large adsorbed molecule, far too high. Short launches in RPBE start each run, seed its spins, and print the charges of r²SCAN+rVV10's orbitals, which they then hold still. Their energies and forces, of which VASP can warn, aren't used.", "search": "Paths were searched with the potential PET-MAD (PET-MAD-S 1.6, learned from r²SCAN without spin), with D3(BJ) added. From 13 choices of reacting atoms it relaxed 232 poses with the bonds half made, tried to climb from 36 of them to saddles, and drove the bonds from 20 other starts, and found 28 paths, repeats included. The choices were of these sorts: at an NH₂ bonded to one Si, with that group's own hydrogen; at an NH₂ bonded to one Si, with the proton brought to an NH bonded to two Si; at an NH₂ bonded to one Si, with the proton brought to an NH₂ bonded to one Si; at an NH bonded to two Si, with that group's own hydrogen; at an NH bonded to two Si, with the proton brought to an NH₂ bonded to one Si; at an NH bonded to two Si, with the proton brought to an NH bonded to two Si; at an NH bonded to two Si, with that group's own hydrogen, from a start that also touches an NH₂ bonded to one Si; at an NH₂ bonded to one Si, with that group's own hydrogen, from a start that also touches an NH bonded to two Si; and 1 more. A second learned potential made 161 further searches for saddles and relaxed 200 poses of the adsorbed gas. The path that is given began as the second potential's proposal. 9 of the lowest paths were then tried in DFT. The record gives one that runs downhill from the gas if there is one, and otherwise the lowest, preferring those without side reactions. Each saddle has a negative curvature in DFT, and was followed down on both sides. A lower path, or another reaction altogether, may exist. Any barrier between the gas and the path's start wasn't searched for in DFT.", "clusters": "A value “on a cluster” is the slab's in HSE06-D3(BJ), plus the named method's less HSE06-D3(BJ)'s on C2H26AlClN6Si5, which is cut from each structure around the reacting atoms, with H on its 13 cut bonds. A gas is its own cluster. Those runs are PySCF's, all-electron and scalar-relativistic (X2C), with density fitting and no counterpoise correction. The functionals are in x2c-TZVPPall with added diffuse functions, and the VV10 and rVV10 terms are evaluated on densities that were converged without them. Whatever the cluster leaves out, such as most of a molecule's binding by dispersion, stays the hybrid's. As a test of the cut, the change from r²SCAN+rVV10 to HSE06-D3(BJ) in the barrier differs by 0.05 eV between cluster and slab, or 3% of that value. In six other cases, ωB97M-V's values on a cluster lay a mean 0.07 eV (6%) from its values on the whole slab in our DFT code, mostly binding more, and 0.19 eV (25%) for one adsorption.", "zero_point_terms": "They are harmonic, from the vibrations of 18 atoms at and around the reacting bonds, with all the others held. Each is for r²SCAN+rVV10's own states, and needn't suit a method whose value is between others. DFT's are from central differences of 0.03 Å, which soften the turning of an X–H, so that a free H₂'s or HF's reads up to about 200i cm⁻¹. "}, "known_errors": ["This sort of step missed our check against measurements. Against 4 measured apparent activation energies, of silanes with silica's OH and of water with Al–CH₃, with zero-point terms added, r²SCAN+rVV10 was off by 0.27 eV on average (31% of their mean size), and too low in 2. On the same structures the error was 0.26 eV (30%) in HSE06-D3(BJ), 0.28 eV (33%) in rev-vdW-DF2, 0.48 eV (56%) in RPBE. Of 5 differences over 0.3 eV between those cases, r²SCAN+rVV10 had the right sign in 3, and was off by 0.45 eV (55%) on average. One reference was measured in supercritical CO₂, and one is our slope through two measured rates. No barrier of a metal precursor, or on a nitride, was checked. As a rough test of energies, one molecule's ligand exchanges in r²SCAN+rVV10 released this share of a whole cycle's measured heat, which includes the film's condensation: 72% for Al₂O₃. These checks, and any counts of repeated searches, are from calculations in our DFT code, another code. On our DFT code's structures for 81 cases, VASP's barriers and energies differed from that code's by a mean 0.016 eV in r²SCAN+rVV10 (1.4% of their mean size), by 0.009 eV or less in HSE06-D3(BJ) and RPBE (under 1%), and by 0.031 eV in rev-vdW-DF2 (3%). In the 38 quickest of 64 cases that were repeated whole, r²SCAN+rVV10's values differed by a median 0.013 eV (1%). But three of those searches ended with another path or site, and had values up to fourfold, or 1.5 eV, apart.", "In 97 random steps of this kind, searched with one potential, a second search with twice the tries found a path more than 0.1 eV lower, or one with no barrier, in 16, where barriers averaged 0.9 eV. Three slower ones hadn't ended, and neither search can find a mechanism that wasn't among its routes.", "In our DFT code, a finer k-mesh moved barriers and reaction energies by under 0.01 eV on average (under 1%), and by 0.17 eV at most.", "Energies are electronic ones, extrapolated to no smearing, with no zero-point, thermal or entropy terms and no spin–orbit coupling. They hold for this slab and coverage, and the slab's size wasn't varied for this case."], "doubts": ["Some of these results are doubtful; see the notes after them."], "reacting_bonds": {"site_and_mechanism": "at an NH₂ bonded to one Si, with the proton brought to an NH bonded to two Si (as the search began, since a pair that it drew together doesn't meet on the path)", "bonds_to_form": ["Al160–N134"], "bonds_to_break": ["N134–H137", "Al160–Cl169"], "pairs_that_the_search_drew_together": ["H137–Cl169", "H137–N104"]}, "outcome": "Two saddles were found on the path. The path's largest rise is from the adsorbed complex to the products apart.", "values": [{"quantity": "barrier", "definition": "The energy of saddle 2 less that of the adsorbed complex. It's the path's largest rise from a minimum to a later saddle. The path itself starts 0.09 eV above the latter, and no barrier between those two was calculated.", "eV": {"r²SCAN+rVV10": 1.81, "HSE06-D3(BJ)": 1.83, "rev-vdW-DF2": 1.72, "RPBE": 1.68, "ωB97M-V on a cluster": 1.83}, "agreement": "The slab's 3 methods with dispersion span 0.11 eV, or 6% of r²SCAN+rVV10's value.", "zero_point_term_to_add_eV": {"r²SCAN+rVV10": -0.12}}, {"quantity": "saddle's energy from the gas", "definition": "The energy of saddle 2 less that of the reactants apart. It's negative where the saddle lies below the gas's level.", "eV": {"r²SCAN+rVV10": 0.0, "HSE06-D3(BJ)": -0.07, "rev-vdW-DF2": 0.08, "RPBE": 0.88, "ωB97M-V on a cluster": -0.03}, "agreement": "The slab's 3 methods with dispersion disagree on the sign, and span 0.15 eV.", "zero_point_term_to_add_eV": {"r²SCAN+rVV10": -0.07}}, {"quantity": "reverse barrier, out of an earlier well", "definition": "The energy of saddle 1 less that of intermediate 1. It's the largest such rise on the way back from the path's end. Intermediate 1 comes before the step's own change is complete, and from the path's end back to it the largest rise is only 0.06 eV in r²SCAN+rVV10.", "eV": {"r²SCAN+rVV10": 0.28, "HSE06-D3(BJ)": 0.31, "rev-vdW-DF2": 0.28, "RPBE": 0.17, "ωB97M-V on a cluster": 0.26}, "agreement": "The slab's 3 methods with dispersion span 0.03 eV, or 11% of r²SCAN+rVV10's value.", "zero_point_term_to_add_eV": {"r²SCAN+rVV10": -0.01}}, {"quantity": "largest rise", "definition": "Each method's own largest rise from one state to a later one, between the reactants and the products, among the states that it calculated. In r²SCAN+rVV10 it's from the adsorbed complex to the products apart.", "eV": {"r²SCAN+rVV10": 2.04, "HSE06-D3(BJ)": 2.08, "rev-vdW-DF2": 1.94, "RPBE": 1.68, "ωB97M-V on a cluster": 2.05}, "agreement": "The slab's 3 methods with dispersion span 0.14 eV, or 7% of r²SCAN+rVV10's value.", "zero_point_term_to_add_eV": {"r²SCAN+rVV10": -0.16}}, {"quantity": "adsorption energy", "definition": "The energy of the adsorbed complex less that of the reactants apart. It's negative where the gas binds, before it reacts. Places near the reacting sites were searched, and DFT also began from the lowest pose of a separate search over the whole face.", "eV": {"r²SCAN+rVV10": -1.8, "HSE06-D3(BJ)": -1.9, "rev-vdW-DF2": -1.64, "RPBE": -0.81, "ωB97M-V on a cluster": -1.86}, "agreement": "The slab's 3 methods with dispersion agree on the sign, and span 0.26 eV, or 14% of r²SCAN+rVV10's value. RPBE, without dispersion, has the same sign as r²SCAN+rVV10.", "zero_point_term_to_add_eV": {"r²SCAN+rVV10": 0.05}}, {"quantity": "reaction energy", "definition": "The energy of the products apart less that of the reactants apart. It's negative where the step releases energy. The surface after was relaxed from this path's end, and may not be in its lowest form.", "eV": {"r²SCAN+rVV10": 0.24, "HSE06-D3(BJ)": 0.18, "rev-vdW-DF2": 0.29, "RPBE": 0.83, "ωB97M-V on a cluster": 0.19}, "agreement": "The slab's 3 methods with dispersion agree on the sign, and span 0.11 eV, or 46% of r²SCAN+rVV10's value. RPBE, without dispersion, has the same sign as r²SCAN+rVV10.", "zero_point_term_to_add_eV": {"r²SCAN+rVV10": -0.11}}, {"quantity": "reaction energy to the lowest product found", "definition": "The same equation's energy, to the lowest product of a separate search over sites and conformers, which a learned potential proposed and DFT relaxed. No path to that product was calculated. This case's series take this value. Its route or site, before it relaxed: at an NH bonded to two Si, with that group's own hydrogen, from a start that also touches an NH₂ bonded to one Si. In it N101 is bonded to Si65, Si89 and Al160; N153 is bonded to H156, H159, Si93 and Al160; Al160 is bonded to N101, C165, C161, N153 and N134. It's the lower of the two in r²SCAN+rVV10, but in RPBE the product of the plain reaction energy lies lower.", "eV": {"r²SCAN+rVV10": 0.14, "HSE06-D3(BJ)": 0.05, "rev-vdW-DF2": 0.24, "RPBE": 1.18}, "agreement": "The slab's 3 methods with dispersion agree on the sign, and span 0.19 eV, or 136% of r²SCAN+rVV10's value. RPBE, without dispersion, has the same sign as r²SCAN+rVV10."}, {"quantity": "reaction energy before anything leaves", "definition": "The energy of the path's end less that of the reactants apart.", "eV": {"r²SCAN+rVV10": -0.05, "HSE06-D3(BJ)": -0.12, "rev-vdW-DF2": 0.03, "RPBE": 0.85, "ωB97M-V on a cluster": -0.08}, "agreement": "The slab's 3 methods with dispersion lie on both sides of zero, and span 0.15 eV. RPBE, without dispersion, has the opposite sign to r²SCAN+rVV10.", "zero_point_term_to_add_eV": {"r²SCAN+rVV10": -0.07}}, {"quantity": "desorption energy of what leaves", "definition": "The energy of the products apart less that of the path's end. It includes the surface's relaxation afterwards, and no barrier to it was searched for.", "eV": {"r²SCAN+rVV10": 0.29, "HSE06-D3(BJ)": 0.3, "rev-vdW-DF2": 0.26, "RPBE": -0.02, "ωB97M-V on a cluster": 0.27}, "agreement": "The slab's 3 methods with dispersion agree on the sign, and span 0.04 eV, or 14% of r²SCAN+rVV10's value.", "zero_point_term_to_add_eV": {"r²SCAN+rVV10": -0.04}}], "rate_constants": {"about": "log₁₀ of rates in s⁻¹ over one saddle at one site, by harmonic transition-state theory. Each takes its method's energies, and r²SCAN+rVV10's quantum vibrations of the atoms that the zero-point terms cover, with those under 50 cm⁻¹ raised to that. The spread is that of the methods with dispersion. It isn't the whole error, since tunnelling, other paths, anharmonic motion and the other atoms' entropy are left out. None is given where a barrier is too low for the theory, or from a molecule that the method binds by under 3kT. They haven't been checked against measurements, and aren't rates of growth or etching.", "tables": [{"of": "From the gas over saddle 2. It's for a free site and an ideal gas at 1 Torr, and holds while adsorbed molecules mostly desorb again. None is given where they would mostly fill the site. The products lie above this saddle, so the whole step can be far slower.", "rates": [{"celsius": 400, "log10_per_second": {"r²SCAN+rVV10": 0.3, "HSE06-D3(BJ)": null, "rev-vdW-DF2": -0.3, "RPBE": -6.3, "ωB97M-V on a cluster": 0.5}}]}, {"of": "From the adsorbed complex over saddle 2. The molecule can desorb instead, so this doesn't rank gases by how readily they react. The products lie above this saddle, so the whole step can be far slower.", "rates": [{"celsius": 100, "log10_per_second": {"r²SCAN+rVV10": -9.6, "HSE06-D3(BJ)": -10.0, "rev-vdW-DF2": -8.4, "RPBE": -8.0, "ωB97M-V on a cluster": -10.0}, "spread_in_decades": 1.6}, {"celsius": 200, "log10_per_second": {"r²SCAN+rVV10": -4.7, "HSE06-D3(BJ)": -5.0, "rev-vdW-DF2": -3.8, "RPBE": -3.4, "ωB97M-V on a cluster": -5.0}, "spread_in_decades": 1.2}, {"celsius": 300, "log10_per_second": {"r²SCAN+rVV10": -1.5, "HSE06-D3(BJ)": -1.7, "rev-vdW-DF2": -0.7, "RPBE": -0.4, "ωB97M-V on a cluster": -1.7}, "spread_in_decades": 1.0}, {"celsius": 400, "log10_per_second": {"r²SCAN+rVV10": 0.7, "HSE06-D3(BJ)": 0.5, "rev-vdW-DF2": 1.4, "RPBE": 1.6, "ωB97M-V on a cluster": 0.5}, "spread_in_decades": 0.9}]}, {"of": "Backwards from intermediate 1 over saddle 1.", "rates": [{"celsius": 100, "log10_per_second": {"r²SCAN+rVV10": 9.2, "HSE06-D3(BJ)": 8.8, "rev-vdW-DF2": 9.3, "RPBE": 10.6, "ωB97M-V on a cluster": 9.5}, "spread_in_decades": 0.7}, {"celsius": 200, "log10_per_second": {"r²SCAN+rVV10": 10.0, "HSE06-D3(BJ)": 9.7, "rev-vdW-DF2": 10.1, "RPBE": 11.2, "ωB97M-V on a cluster": 10.3}, "spread_in_decades": 0.6}, {"celsius": 300, "log10_per_second": {"r²SCAN+rVV10": 10.6, "HSE06-D3(BJ)": 10.3, "rev-vdW-DF2": 10.6, "RPBE": 11.5, "ωB97M-V on a cluster": 10.8}, "spread_in_decades": 0.5}, {"celsius": 400, "log10_per_second": {"r²SCAN+rVV10": 10.9, "HSE06-D3(BJ)": 10.7, "rev-vdW-DF2": 11.0, "RPBE": 11.8, "ωB97M-V on a cluster": 11.1}, "spread_in_decades": 0.4}]}]}, "notes": ["HSE06-D3(BJ)'s exact exchange is on VASP's coarser grid (PRECFOCK = Fast). "], "states": {"about": "All of these are r²SCAN+rVV10's, unless a key names another method. An atom's number is its place in the cell, and a bonded neighbour is any atom within about 1.3 times the sum of the covalent radii, which at a saddle can be a mere contact. Energies count from the surface before the step, with any arriving gas far away. An imaginary wavenumber is from DFT's curvature along a direction that the optimiser's model gave, so its size is roughly a lower limit. Stiff vibrations are the harmonic ones above 1300 cm⁻¹, of the atoms around the reacting bonds alone. A slab's gap and edges are those of the whole thin slab at its k-points, surface states and underside included, so they aren't the material's own. Where a molecule has no bound empty level, its LUMO is a state of its box. The dipole is the whole cell's, and is positive where its positive end is on top. Bader's charges are from VASP's smooth valence density, in basins that critic2 found, and in tests lay up to 0.23 e from those of our DFT code (about 6% of Si's, and 10% of H's). ", "in_order": [{"state": "the surface before the step", "is": "a minimum", "lengths_Å": {"N134–H137": 1.01, "H137–N104": 3.8}, "stiff_vibrations_per_cm": [1527, 3393, 3502, 3603], "bonded_neighbours_Å": {"N104": "H128 1.02, Si68 1.71, Si91 1.71", "N134": "H140 1.01, H137 1.01, Si86 1.73", "H137": "N134 1.01"}, "bader_charges_e": {"N104": -2.02, "N134": -1.67, "H137": 0.43}, "gap_eV": {"r²SCAN+rVV10": 3.7, "HSE06-D3(BJ)": 4.14}, "band_edges_from_the_vacuum_eV": {"r²SCAN+rVV10": {"highest_filled": -4.24, "lowest_empty": -0.54}, "HSE06-D3(BJ)": {"highest_filled": -4.86, "lowest_empty": -0.72}}, "dipole_e_Å": 0.75}, {"state": "the arriving gas", "is": "a molecule of AlC₂H₆Cl", "lengths_Å": {"Al160–Cl169": 2.11}, "bonded_neighbours_Å": {"Al160": "C165 1.94, C161 1.94, Cl169 2.11", "Cl169": "Al160 2.11"}, "bader_charges_e": {"Al160": 2.27, "Cl169": -0.83}, "homo_lumo_gap_eV": {"r²SCAN+rVV10": 5.8, "HSE06-D3(BJ)": 6.48}}, {"state": "the adsorbed complex", "is": "a minimum off the path, the lowest that was found with the gas whole, which may lie at another site", "energy_eV": -1.8, "lengths_Å": {"Al160–Cl169": 2.19, "Al160–N135": 1.99, "Al160–H141": 2.41}, "bonded_neighbours_Å": {"N135": "H141 1.03, H138 1.04, Si87 1.79, Al160 1.99", "H141": "N135 1.03", "Al160": "C161 1.96, C165 1.97, N135 1.99, Cl169 2.19", "Cl169": "Al160 2.19"}, "bader_charges_e": {"N135": -1.77, "H141": 0.45, "Al160": 2.33, "Cl169": -0.84, "sum over the atoms from the gas": -0.02}, "gap_eV": {"r²SCAN+rVV10": 4.14, "HSE06-D3(BJ)": 4.71}, "dipole_e_Å": -0.19, "other_bonds_since_the_reactants": "N135–Al160 formed"}, {"state": "the path's start", "is": "a minimum", "energy_eV": -1.72, "lengths_Å": {"Al160–N134": 1.99, "N134–H137": 1.04, "Al160–Cl169": 2.18, "H137–Cl169": 2.98, "H137–N104": 1.94}}, {"state": "saddle 1", "is": "a saddle", "energy_eV": -0.49, "lengths_Å": {"Al160–N134": 1.99, "N134–H137": 1.06, "Al160–Cl169": 2.96, "H137–Cl169": 1.94, "H137–N104": 3.19}, "angles_deg": {"H137–N134–Al160": 94, "Cl169–Al160–N134": 68}, "bonded_neighbours_Å": {"N104": "H128 1.02, Si68 1.71, Si91 1.72", "N134": "H140 1.02, H137 1.06, Si86 1.78, Al160 1.99", "H137": "N134 1.06", "Al160": "C161 1.96, C165 1.96, N134 1.99, N143 2.43", "Cl169": "none"}, "bader_charges_e": {"N104": -2.02, "N134": -1.82, "H137": 0.52, "Al160": 2.31, "Cl169": -0.81}, "gap_eV": {"r²SCAN+rVV10": 4.17, "HSE06-D3(BJ)": 4.78}, "dipole_e_Å": -0.48, "other_bonds_since_the_reactants": "N143–Al160 formed"}, {"state": "intermediate 1", "is": "a minimum", "energy_eV": -0.78, "lengths_Å": {"Al160–N134": 2.0, "N134–H137": 1.08, "Al160–Cl169": 4.0, "H137–Cl169": 1.94, "H137–N104": 3.25}, "bonded_neighbours_Å": {"N104": "H128 1.02, Si68 1.71, Si91 1.72", "N134": "H140 1.02, H137 1.08, Si86 1.79, Al160 2.00", "H137": "N134 1.08", "Al160": "C165 1.96, C161 1.96, N134 2.00, N143 2.11", "Cl169": "none"}, "bader_charges_e": {"N104": -2.01, "N134": -1.81, "H137": 0.52, "Al160": 2.33, "Cl169": -0.79}, "gap_eV": {"r²SCAN+rVV10": 4.13, "HSE06-D3(BJ)": 4.74}, "dipole_e_Å": -0.35, "other_bonds_since_the_reactants": "N143–Al160 formed"}, {"state": "saddle 2", "is": "a saddle", "energy_eV": 0.0, "lengths_Å": {"Al160–N134": 1.88, "N134–H137": 2.62, "Al160–Cl169": 4.33, "H137–Cl169": 1.29, "H137–N104": 3.82}, "angles_deg": {"H137–N134–Al160": 85, "Cl169–Al160–N134": 62}, "bonded_neighbours_Å": {"N104": "H128 1.02, Si68 1.71, Si91 1.72", "N134": "H140 1.01, Si86 1.71, Al160 1.88", "H137": "Cl169 1.29", "Al160": "N134 1.88, N143 2.15, C161 1.98, C165 1.98", "Cl169": "H137 1.29"}, "bader_charges_e": {"N104": -2.02, "N134": -1.97, "H137": 0.32, "Al160": 2.34, "Cl169": -0.33}, "gap_eV": {"r²SCAN+rVV10": 3.88, "HSE06-D3(BJ)": 4.45}, "dipole_e_Å": 0.12, "other_bonds_since_the_reactants": "N143–Al160 formed"}, {"state": "the path's end", "is": "a minimum", "energy_eV": -0.05, "lengths_Å": {"Al160–N134": 1.87, "N134–H137": 3.17, "Al160–Cl169": 4.25, "H137–Cl169": 1.29, "H137–N104": 4.18}, "bonded_neighbours_Å": {"N104": "H128 1.02, Si68 1.71, Si91 1.71", "N134": "H140 1.01, Si86 1.70, Al160 1.87", "H137": "Cl169 1.29", "Al160": "N134 1.87, N143 2.15, C165 1.98, C161 1.99", "Cl169": "H137 1.29"}, "bader_charges_e": {"N104": -2.01, "N134": -1.98, "H137": 0.34, "Al160": 2.34, "Cl169": -0.36}, "gap_eV": {"r²SCAN+rVV10": 3.82, "HSE06-D3(BJ)": 4.38}, "dipole_e_Å": 0.2, "other_bonds_since_the_reactants": "N143–Al160 formed"}, {"state": "the surface after the step", "is": "a minimum", "lengths_Å": {"Al160–N134": 1.88}, "bonded_neighbours_Å": {"N104": "H128 1.02, Si91 1.71, Si68 1.71", "N134": "H140 1.01, Si86 1.70, Al160 1.88", "Al160": "N134 1.88, N143 2.15, C161 1.98, C165 1.99"}, "bader_charges_e": {"N104": -2.01, "N134": -1.97, "Al160": 2.34}, "gap_eV": {"r²SCAN+rVV10": 3.86, "HSE06-D3(BJ)": 4.42}, "band_edges_from_the_vacuum_eV": {"r²SCAN+rVV10": {"highest_filled": -4.85, "lowest_empty": -0.99}, "HSE06-D3(BJ)": {"highest_filled": -5.44, "lowest_empty": -1.02}}, "dipole_e_Å": 0.25, "other_bonds_since_the_reactants": "N143–Al160 formed"}, {"state": "the leaving gas", "is": "a molecule of HCl", "lengths_Å": {"H137–Cl169": 1.28}, "stiff_vibrations_per_cm": [2974], "bonded_neighbours_Å": {"H137": "Cl169 1.28", "Cl169": "H137 1.28"}, "bader_charges_e": {"H137": 0.29, "Cl169": -0.29}, "homo_lumo_gap_eV": {"r²SCAN+rVV10": 7.8, "HSE06-D3(BJ)": 8.31}}]}, "structures": {"about": "Positions in Å of the reacting groups and the atoms that hold them, with the vacuum along +z. The slab is periodic in its plane, so two bonded atoms may be printed a cell apart. The minima and saddles are r²SCAN+rVV10's.", "the path's start": "Si68 2.67 7.39 11.55; Si86 1.54 9.85 12.98; Si91 1.13 5.15 13.02; N104 2.18 6.52 12.94; H128 2.98 6.39 13.57; N134 2.07 8.90 14.40; H137 1.78 7.93 14.20; H140 3.08 8.86 14.30; N143 4.36 12.48 14.45; Al160 1.88 9.08 16.37; C161 3.63 8.37 16.92; H162 4.45 9.06 16.67; H163 3.87 7.42 16.43; H164 3.70 8.19 18.00; C165 1.39 10.88 17.00; H166 0.34 11.12 16.80; H167 2.02 11.69 16.61; H168 1.51 10.91 18.09; Cl169 0.23 7.70 16.74", "saddle 1": "Si68 2.67 7.39 11.55; Si86 1.54 9.85 12.96; Si91 1.13 5.18 13.04; N104 2.17 6.54 12.95; H128 2.95 6.42 13.61; N134 2.17 9.17 14.48; H137 1.39 8.78 15.09; H140 2.77 8.36 14.34; N143 4.19 11.97 14.68; Al160 2.89 10.34 15.92; C161 4.36 9.34 16.75; H162 5.24 9.95 16.98; H163 4.70 8.47 16.18; H164 3.98 8.96 17.71; C165 1.96 11.76 16.90; H166 0.89 11.58 17.01; H167 2.13 12.80 16.59; H168 2.36 11.68 17.92; Cl169 0.65 8.66 16.87", "saddle 2": "Si68 2.66 7.40 11.57; Si86 1.54 9.81 13.06; Si91 1.13 5.17 13.03; N104 2.16 6.54 12.96; H128 2.93 6.46 13.63; N134 2.22 9.27 14.54; H137 2.18 7.67 16.61; H140 2.26 8.27 14.67; N143 4.22 11.96 14.66; Al160 3.09 10.47 15.71; C161 4.43 9.44 16.74; H162 5.33 10.02 16.99; H163 4.78 8.51 16.26; H164 4.00 9.14 17.71; C165 2.02 11.65 16.89; H166 0.98 11.32 17.03; H167 1.99 12.71 16.62; H168 2.48 11.61 17.89; Cl169 2.06 6.54 17.22", "the path's end": "Si68 2.65 7.41 11.57; Si86 1.53 9.81 13.06; Si91 1.13 5.17 13.03; N104 2.15 6.55 12.96; H128 2.88 6.52 13.66; N134 2.21 9.29 14.54; H137 3.25 7.44 16.89; H140 2.07 8.32 14.83; N143 4.21 11.96 14.66; Al160 3.07 10.47 15.71; C161 4.44 9.46 16.74; H162 5.33 10.05 16.96; H163 4.81 8.54 16.26; H164 4.04 9.19 17.73; C165 2.02 11.65 16.92; H166 0.99 11.31 17.07; H167 1.97 12.71 16.66; H168 2.49 11.61 17.91; Cl169 2.36 6.53 17.11"}, "notes_on_the_results": {"doubts": ["At saddle 2 none of the step's own bonds is clearly forming or breaking: each is either well beyond a bond's length or little changed by the unstable mode, in which H137 moves most. So it's either a very loose saddle or that of another motion on the way, such as a group's turning. Values that rest on it are this path's, and a better path may lie lower."]}, "run_times": ["search for the step's paths with the learned potential PET-MAD and D3(BJ) (169 atoms): 13,897 s on 16 vCPUs (AMD EPYC).", "first guesses at the step's saddles with the learned potential PET-MAD and D3(BJ) (169 atoms): 900 s on 16 vCPUs (AMD EPYC).", "searches for saddles and their ends with a learned potential, and not DFT, 3 runs (169 atoms): 58 to 517 s each on one shared H100.", "relaxations with a learned potential, and not DFT, 2 runs (167 to 169 atoms): 44 to 64 s each on one shared H100.", "checks of the proposed structures with the learned potential PET-MAD and D3(BJ), 2 runs (169 atoms): 46 to 413 s each on 8 vCPUs (AMD EPYC, Intel Xeon).", "search for the lowest product with the learned potential PET-MAD and D3(BJ) (169 atoms): 665 s on 16 vCPUs (Intel Xeon).", "single points of a molecule or a capped cluster in HSE06-D3(BJ), ωB97M-V, r²SCAN+rVV10, in a triple-zeta basis, in PySCF, 7 runs (31 to 41 atoms): 301 to 976 s each on 16 vCPUs (AMD EPYC, Intel Xeon).", "single points of a molecule or a capped cluster in HSE06-D3(BJ), ωB97M-V, r²SCAN+rVV10, in a triple-zeta basis, in PySCF, 2 runs (2 to 10 atoms): 10 to 41 s each on 8 vCPUs (AMD EPYC, Intel Xeon)."]}